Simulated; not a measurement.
{"formula": "Ti3Al5", "space_group": "Cmmm", "property": "Bader charges", "method": {"name": "r²SCAN, with Bader's analysis of the density", "program": "our DFT code", "known_error": "In our tests on over 100 crystals, our DFT code's and VASP's mean charges of an element differed by 0.01 e in the median, and by about 0.3 e at most, in perchlorates, where our DFT code's match a calculation with all the electrons."}, "notes": ["Sites are numbered by element in the order of the structure's list, and are given only where an element's atoms differ by 0.05 e or more.", "A Bader charge is not an oxidation state: in a salt it's usually smaller, and in an alloy it also counts how the atoms share the space.", "Our own script averages the atoms' charges, and gives any maximum of the density on a bond between two like atoms of a non-metal or metalloid to those atoms.", "Electrons between the atoms, as in an electride, count as an atom's unless the density has a maximum there."], "caution": "The crystal's structure or ground state is in some doubt; see the notes after the results.", "values": {"mean_charges_e": {"Ti": 0.81, "Al": -0.49}, "charges_of_unlike_sites_e": {"Al1": -0.32, "Al2": -0.57, "Al3": -0.49}, "mean_basin_volumes_Å3": {"Ti": 12.7, "Al": 17.8}}, "structure": {"cell": {"a": 7.928, "b": 8.216, "c": 3.9}, "sites": [["Ti", "2a", 0, 0, 0], ["Ti", "4h", 0.2574, 0, 0.5], ["Al", "2b", 0.5, 0, 0], ["Al", "4e", 0.25, 0.25, 0], ["Al", "4j", 0, 0.2427, 0.5]], "relaxed_in": "r²SCAN", "starting_structure": "a calculated one from the Alexandria database"}, "ground_state": {"method": "r²SCAN", "program": "our DFT code", "energy_above_hull_meV_per_atom": 38, "magnetic_order": "ferromagnetic"}, "notes_on_the_results": {"notes": ["The remaining notes are on the crystal's structure and ground state.", "Another structure of this formula, one from Alexandria in space group I4/mmm, lies 30 meV per atom below the crystal.", "DFT often gives a metal weak moments that the real one lacks, so this one's may not be real."]}, "run_times": {"this_property": ["Our DFT code, r²SCAN single point with Bader charges (8 atoms, 672 k-points, spin-polarised): 10 s on 16 vCPUs (AMD EPYC)."]}}